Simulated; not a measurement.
{"series": "Responses to fields and strains: GaN with n Mg on cation sites and n Si on cation sites, in a cell of 48 formula units, as a film at +2% strain", "what_changes": "the number n", "about": "These values are gathered from the members' own records, and the series may have further members that aren't given here. A pair of members is compared in the methods that have both. The methods disagree on it if two put it in opposite orders, each by more than any stated margin, and it's otherwise too close to tell if one is within that margin. Signs are counted likewise. A percentage is null where the mean size is within the margin. Agreement between methods doesn't show that they're right.", "quantities": [{"quantity": "the wurtzite phase's static permittivity along c", "methods_and_checks": ["DFT, for one domain at 0 K, from structures that the learned potential PET-MAD proposed. Each functional has its own relaxations. Against measurements, the static permittivity of stress-free cells in r²SCAN+rVV10 had errors of +0 to +1% (2 values) in GaN."], "members": [{"member": "n = 0 (Ga48N48)", "r²SCAN+rVV10": 10.78, "r²SCAN": 10.85, "PBEsol": 11.48, "LDA": 10.97}, {"member": "n = 4 (Ga40Mg4Si4N48)", "r²SCAN+rVV10": 10.84, "r²SCAN": 10.92, "PBEsol": 11.57, "LDA": 11.09}, {"member": "n = 8 (Ga32Mg8Si8N48)", "r²SCAN+rVV10": 10.72, "r²SCAN": 10.79, "PBEsol": 11.45, "LDA": 11.0}], "agreement": {"margin": 0.05, "all methods": {"on_each_member's_sign": {"agree": 3, "disagree": 0}, "on_each_pair's_order": {"agree": 2, "disagree": 0, "too_close_to_tell": 1}}, "r²SCAN against r²SCAN+rVV10": {"on_each_member's_sign": {"agree": 3, "disagree": 0}, "on_each_pair's_order": {"agree": 3, "disagree": 0}, "mean_difference": 0.0733, "mean_absolute_difference_as_percent_of_the_mean_size": 0.7, "mean_absolute_difference_in_changes_between_members_as_percent_of_their_mean_size": 8.3}, "PBEsol against r²SCAN+rVV10": {"on_each_member's_sign": {"agree": 3, "disagree": 0}, "on_each_pair's_order": {"agree": 2, "disagree": 0, "too_close_to_tell": 1}, "mean_difference": 0.72, "mean_absolute_difference_as_percent_of_the_mean_size": 6.7, "mean_absolute_difference_in_changes_between_members_as_percent_of_their_mean_size": 25.0}, "LDA against r²SCAN+rVV10": {"on_each_member's_sign": {"agree": 3, "disagree": 0}, "on_each_pair's_order": {"agree": 2, "disagree": 0, "too_close_to_tell": 1}, "mean_difference": 0.24, "mean_absolute_difference_as_percent_of_the_mean_size": 2.2, "mean_absolute_difference_in_changes_between_members_as_percent_of_their_mean_size": 75.0}}}, {"quantity": "the wurtzite phase's e33, in C/m²", "methods_and_checks": ["DFT, for one domain at 0 K, from structures that the learned potential PET-MAD proposed. Each functional has its own relaxations. This quantity wasn't checked against measurements in GaN."], "members": [{"member": "n = 0 (Ga48N48)", "r²SCAN+rVV10": 1.02, "r²SCAN": 0.96, "PBEsol": 0.97, "LDA": 1.03}, {"member": "n = 4 (Ga40Mg4Si4N48)", "r²SCAN+rVV10": 1.08, "r²SCAN": 1.01, "PBEsol": 1.06, "LDA": 1.12}, {"member": "n = 8 (Ga32Mg8Si8N48)", "r²SCAN+rVV10": 1.23, "r²SCAN": 1.16, "PBEsol": 1.21, "LDA": 1.28}], "agreement": {"margin": 0.015, "all methods": {"on_each_member's_sign": {"agree": 3, "disagree": 0}, "on_each_pair's_order": {"agree": 3, "disagree": 0}}, "r²SCAN against r²SCAN+rVV10": {"on_each_member's_sign": {"agree": 3, "disagree": 0}, "on_each_pair's_order": {"agree": 3, "disagree": 0}, "mean_difference": -0.0667, "mean_absolute_difference_as_percent_of_the_mean_size": 6.0, "mean_absolute_difference_in_changes_between_members_as_percent_of_their_mean_size": 4.8}, "PBEsol against r²SCAN+rVV10": {"on_each_member's_sign": {"agree": 3, "disagree": 0}, "on_each_pair's_order": {"agree": 3, "disagree": 0}, "mean_difference": -0.03, "mean_absolute_difference_as_percent_of_the_mean_size": 2.7, "mean_absolute_difference_in_changes_between_members_as_percent_of_their_mean_size": 14.3}, "LDA against r²SCAN+rVV10": {"on_each_member's_sign": {"agree": 3, "disagree": 0}, "on_each_pair's_order": {"agree": 3, "disagree": 0}, "mean_difference": 0.0333, "mean_absolute_difference_as_percent_of_the_mean_size": 3.0, "mean_absolute_difference_in_changes_between_members_as_percent_of_their_mean_size": 19.0}}}, {"quantity": "the wurtzite phase's d33 with its plane clamped, in pm/V", "methods_and_checks": ["DFT, for one domain at 0 K, from structures that the learned potential PET-MAD proposed. Each functional has its own relaxations. This quantity wasn't checked against measurements in GaN."], "members": [{"member": "n = 0 (Ga48N48)", "r²SCAN+rVV10": 2.81, "r²SCAN": 2.67, "PBEsol": 2.85, "LDA": 2.82}, {"member": "n = 4 (Ga40Mg4Si4N48)", "r²SCAN+rVV10": 3.18, "r²SCAN": 3.01, "PBEsol": 3.31, "LDA": 3.28}, {"member": "n = 8 (Ga32Mg8Si8N48)", "r²SCAN+rVV10": 3.84, "r²SCAN": 3.66, "PBEsol": 4.05, "LDA": 4.01}], "agreement": {"margin": 0.05, "all methods": {"on_each_member's_sign": {"agree": 3, "disagree": 0}, "on_each_pair's_order": {"agree": 3, "disagree": 0}}, "r²SCAN against r²SCAN+rVV10": {"on_each_member's_sign": {"agree": 3, "disagree": 0}, "on_each_pair's_order": {"agree": 3, "disagree": 0}, "mean_difference": -0.163, "mean_absolute_difference_as_percent_of_the_mean_size": 5.0, "mean_absolute_difference_in_changes_between_members_as_percent_of_their_mean_size": 3.9}, "PBEsol against r²SCAN+rVV10": {"on_each_member's_sign": {"agree": 3, "disagree": 0}, "on_each_pair's_order": {"agree": 3, "disagree": 0}, "mean_difference": 0.127, "mean_absolute_difference_as_percent_of_the_mean_size": 3.9, "mean_absolute_difference_in_changes_between_members_as_percent_of_their_mean_size": 16.5}, "LDA against r²SCAN+rVV10": {"on_each_member's_sign": {"agree": 3, "disagree": 0}, "on_each_pair's_order": {"agree": 3, "disagree": 0}, "mean_difference": 0.0933, "mean_absolute_difference_as_percent_of_the_mean_size": 2.8, "mean_absolute_difference_in_changes_between_members_as_percent_of_their_mean_size": 15.5}}}, {"quantity": "the wurtzite phase's thickness coupling kt², in %", "methods_and_checks": ["DFT, for one domain at 0 K, from structures that the learned potential PET-MAD proposed. Each functional has its own relaxations. This quantity wasn't checked against measurements in GaN."], "members": [{"member": "n = 0 (Ga48N48)", "r²SCAN+rVV10": 2.9, "r²SCAN": 2.6, "PBEsol": 2.7, "LDA": 2.9}, {"member": "n = 4 (Ga40Mg4Si4N48)", "r²SCAN+rVV10": 3.5, "r²SCAN": 3.1, "PBEsol": 3.3, "LDA": 3.6}, {"member": "n = 8 (Ga32Mg8Si8N48)", "r²SCAN+rVV10": 4.7, "r²SCAN": 4.3, "PBEsol": 4.6, "LDA": 5.0}], "agreement": {"margin": 0.15, "all methods": {"on_each_member's_sign": {"agree": 3, "disagree": 0}, "on_each_pair's_order": {"agree": 3, "disagree": 0}}, "r²SCAN against r²SCAN+rVV10": {"on_each_member's_sign": {"agree": 3, "disagree": 0}, "on_each_pair's_order": {"agree": 3, "disagree": 0}, "mean_difference": -0.367, "mean_absolute_difference_as_percent_of_the_mean_size": 9.9, "mean_absolute_difference_in_changes_between_members_as_percent_of_their_mean_size": 5.6}, "PBEsol against r²SCAN+rVV10": {"on_each_member's_sign": {"agree": 3, "disagree": 0}, "on_each_pair's_order": {"agree": 3, "disagree": 0}, "mean_difference": -0.167, "mean_absolute_difference_as_percent_of_the_mean_size": 4.5, "mean_absolute_difference_in_changes_between_members_as_percent_of_their_mean_size": 5.6}, "LDA against r²SCAN+rVV10": {"on_each_member's_sign": {"agree": 3, "disagree": 0}, "on_each_pair's_order": {"agree": 3, "disagree": 0}, "mean_difference": 0.133, "mean_absolute_difference_as_percent_of_the_mean_size": 3.6, "mean_absolute_difference_in_changes_between_members_as_percent_of_their_mean_size": 16.7}}}, {"quantity": "the wurtzite phase's C33, in GPa", "methods_and_checks": ["DFT, for one domain at 0 K, from structures that the learned potential PET-MAD proposed. Each functional has its own relaxations. Against measurements, the stiffness of stress-free cells in r²SCAN+rVV10 had errors of −2 to +5% (5 values) in GaN."], "members": [{"member": "n = 0 (Ga48N48)", "r²SCAN+rVV10": 362.0, "r²SCAN": 359.0, "PBEsol": 343.0, "LDA": 367.0}, {"member": "n = 4 (Ga40Mg4Si4N48)", "r²SCAN+rVV10": 340.0, "r²SCAN": 336.0, "PBEsol": 320.0, "LDA": 342.0}, {"member": "n = 8 (Ga32Mg8Si8N48)", "r²SCAN+rVV10": 319.0, "r²SCAN": 317.0, "PBEsol": 300.0, "LDA": 320.0}], "agreement": {"margin": 1.5, "all methods": {"on_each_member's_sign": {"agree": 3, "disagree": 0}, "on_each_pair's_order": {"agree": 3, "disagree": 0}}, "r²SCAN against r²SCAN+rVV10": {"on_each_member's_sign": {"agree": 3, "disagree": 0}, "on_each_pair's_order": {"agree": 3, "disagree": 0}, "mean_difference": -3.0, "mean_absolute_difference_as_percent_of_the_mean_size": 0.9, "mean_absolute_difference_in_changes_between_members_as_percent_of_their_mean_size": 4.7}, "PBEsol against r²SCAN+rVV10": {"on_each_member's_sign": {"agree": 3, "disagree": 0}, "on_each_pair's_order": {"agree": 3, "disagree": 0}, "mean_difference": -19.3, "mean_absolute_difference_as_percent_of_the_mean_size": 5.7, "mean_absolute_difference_in_changes_between_members_as_percent_of_their_mean_size": 2.3}, "LDA against r²SCAN+rVV10": {"on_each_member's_sign": {"agree": 3, "disagree": 0}, "on_each_pair's_order": {"agree": 3, "disagree": 0}, "mean_difference": 2.67, "mean_absolute_difference_as_percent_of_the_mean_size": 0.8, "mean_absolute_difference_in_changes_between_members_as_percent_of_their_mean_size": 9.3}}}]}